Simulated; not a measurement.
{"series": "Permittivity and gap: perovskite SrZrO₃ with 1 M for Zr and 2 Nb for Zr in 8 formula units, in the lowest arrangement found, stress-free", "what_changes": "M", "about": "These values are gathered from the members' own records, and the series may have further members that aren't given here. A pair of members is compared in the methods that have both. The methods disagree on it if two put it in opposite orders, each by more than any stated margin, and it's otherwise too close to tell if one is within that margin. Signs are counted likewise. A percentage is null where the mean size is within the margin. Agreement between methods doesn't show that they're right.", "quantities": [{"quantity": "1000 over the mean static permittivity", "methods_and_checks": ["DFT in VASP at 0 K, in small ordered cells, from structures that the learned potential PET-MAD proposed. Each functional has its own relaxations. A ferroelectric cell's permittivity is that of one frozen domain. So a dopant or strain that makes it more polar can lower it here, and yet raise it at room temperature, by bringing the Curie point nearer. No such permittivity has a check against measurements. Of the checks against measurements that bear on such cells, r²SCAN+rVV10 passed 2 and missed 1, as the members' records say. It missed the check of changes with doping and alloying. A doped cell is one arrangement in one shape of cell, either of which can decide the sign of a change."], "members": [{"member": "Mg", "note": "As the cell repeats, its added Mg and Nb atoms form endless sheets of sites under 4 Å apart.", "r²SCAN+rVV10": 22.8, "PBEsol": 21.3, "LDA": 24.9}, {"member": "Zn", "note": "As the cell repeats, its added Zn and Nb atoms form endless sheets of sites under 4 Å apart.", "r²SCAN+rVV10": 21.7, "PBEsol": 20.1, "LDA": 24.0}], "agreement": {"margin": 0.4, "all methods": {"on_each_member's_sign": {"agree": 2, "disagree": 0}, "on_each_pair's_order": {"agree": 1, "disagree": 0}}, "PBEsol against r²SCAN+rVV10": {"on_each_member's_sign": {"agree": 2, "disagree": 0}, "on_each_pair's_order": {"agree": 1, "disagree": 0}, "mean_difference": -1.55, "mean_absolute_difference_as_percent_of_the_mean_size": 7.0, "mean_absolute_difference_in_changes_between_members_as_percent_of_their_mean_size": 9.1}, "LDA against r²SCAN+rVV10": {"on_each_member's_sign": {"agree": 2, "disagree": 0}, "on_each_pair's_order": {"agree": 1, "disagree": 0}, "mean_difference": 2.2, "mean_absolute_difference_as_percent_of_the_mean_size": 9.9, "mean_absolute_difference_in_changes_between_members_as_percent_of_their_mean_size": 18.2}}}, {"quantity": "the permittivity between fields of ±1 MV/cm along the most polarisable axis", "methods_and_checks": ["DFT in VASP at 0 K, in small ordered cells, from structures that the learned potential PET-MAD proposed. Each functional has its own relaxations. For such cells it has no check against measurements. A doped cell is one arrangement in one shape of cell, either of which can decide the sign of a change."], "members": [{"member": "Mg", "note": "As the cell repeats, its added Mg and Nb atoms form endless sheets of sites under 4 Å apart.", "r²SCAN+rVV10": 45.4, "PBEsol": 50.0, "LDA": 41.0}, {"member": "Zn", "note": "As the cell repeats, its added Zn and Nb atoms form endless sheets of sites under 4 Å apart.", "r²SCAN+rVV10": 46.3, "PBEsol": 51.0, "LDA": 43.3}], "agreement": {"margin": 1.3, "all methods": {"on_each_member's_sign": {"agree": 2, "disagree": 0}, "on_each_pair's_order": {"agree": 0, "disagree": 0, "too_close_to_tell": 1}}, "PBEsol against r²SCAN+rVV10": {"on_each_member's_sign": {"agree": 2, "disagree": 0}, "on_each_pair's_order": {"agree": 0, "disagree": 0, "too_close_to_tell": 1}, "mean_difference": 4.65, "mean_absolute_difference_as_percent_of_the_mean_size": 10.1, "mean_absolute_difference_in_changes_between_members_as_percent_of_their_mean_size": null}, "LDA against r²SCAN+rVV10": {"on_each_member's_sign": {"agree": 2, "disagree": 0}, "on_each_pair's_order": {"agree": 0, "disagree": 0, "too_close_to_tell": 1}, "mean_difference": -3.7, "mean_absolute_difference_as_percent_of_the_mean_size": 8.1, "mean_absolute_difference_in_changes_between_members_as_percent_of_their_mean_size": null}}}, {"quantity": "the gap, in eV", "methods_and_checks": ["DFT in VASP at 0 K, in small ordered cells, from structures that the learned potential PET-MAD proposed. Each functional has its own relaxations, but for the hybrids and any G₀W₀, which are on the r²SCAN+rVV10 structures. Of the checks against measurements that bear on such cells, HSE06 passed 1 and missed none, as the members' records say. A doped cell is one arrangement in one shape of cell, either of which can decide the sign of a change."], "members": [{"member": "Mg", "note": "As the cell repeats, its added Mg and Nb atoms form endless sheets of sites under 4 Å apart.", "r²SCAN+rVV10": 3.4, "PBEsol": 2.98, "LDA": 2.98, "HSE06": 4.45, "dielectric-dependent hybrid": 4.86}, {"member": "Zn", "note": "As the cell repeats, its added Zn and Nb atoms form endless sheets of sites under 4 Å apart.", "r²SCAN+rVV10": 2.64, "PBEsol": 2.25, "LDA": 2.17, "HSE06": 3.86, "dielectric-dependent hybrid": 4.21}], "agreement": {"margin": 0.02, "all methods": {"on_each_member's_sign": {"agree": 2, "disagree": 0}, "on_each_pair's_order": {"agree": 1, "disagree": 0}}, "PBEsol against r²SCAN+rVV10": {"on_each_member's_sign": {"agree": 2, "disagree": 0}, "on_each_pair's_order": {"agree": 1, "disagree": 0}, "mean_difference": -0.405, "mean_absolute_difference_as_percent_of_the_mean_size": 13.4, "mean_absolute_difference_in_changes_between_members_as_percent_of_their_mean_size": 3.9}, "LDA against r²SCAN+rVV10": {"on_each_member's_sign": {"agree": 2, "disagree": 0}, "on_each_pair's_order": {"agree": 1, "disagree": 0}, "mean_difference": -0.445, "mean_absolute_difference_as_percent_of_the_mean_size": 14.7, "mean_absolute_difference_in_changes_between_members_as_percent_of_their_mean_size": 6.6}, "HSE06 against r²SCAN+rVV10": {"on_each_member's_sign": {"agree": 2, "disagree": 0}, "on_each_pair's_order": {"agree": 1, "disagree": 0}, "mean_difference": 1.14, "mean_absolute_difference_as_percent_of_the_mean_size": 37.6, "mean_absolute_difference_in_changes_between_members_as_percent_of_their_mean_size": 22.4}, "dielectric-dependent hybrid against r²SCAN+rVV10": {"on_each_member's_sign": {"agree": 2, "disagree": 0}, "on_each_pair's_order": {"agree": 1, "disagree": 0}, "mean_difference": 1.52, "mean_absolute_difference_as_percent_of_the_mean_size": 50.2, "mean_absolute_difference_in_changes_between_members_as_percent_of_their_mean_size": 14.5}}}]}